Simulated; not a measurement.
{"step": "CHCHCHCHC* → CCHCHCHC* + H*", "face": "Co(0001)", "about": "Part of a network of reactions for the thermal atomic layer deposition of Co on itself. The slab was cut from the crystal at rev-vdW-DF2's lattice (a = 2.478, c = 4.003 Å), and is 6.0 Å thick, with its lowest 50% of atoms held. It's a magnet in rev-vdW-DF2, with up to 1.7 μB on an atom, and the learned potentials that proposed its structures take no spin. In rev-vdW-DF2's tests of this slab with Cl, CO and an adatom, a finer k-mesh than the energies' moved an energy of adsorption by up to 0.02 eV (1.2%), a wider cell (where the site was the same) by 0.01 eV (0.7%), and more held layers by 0.02 eV (0.9%), where the percentages are of those energies' mean size. r²SCAN+rVV10 makes the clean slab a stronger magnet than rev-vdW-DF2 does (1.80 μB an atom against 1.67), and can stand apart on it: counted from CH₄ and H₂, it puts a C atom 0.67 eV higher, against at most 0.13 on the pure metals without spin.", "method": "Plane-wave PAW DFT in our DFT code. rev-vdW-DF2 made the structures and vibrations, from starts that learned potentials proposed, and r²SCAN+rVV10, optB88-vdW and RPBE are single points on those structures. optB88-vdW is close kin to rev-vdW-DF2, so their agreement shows little, and RPBE has no dispersion, so it binds large fragments too weakly. A star marks what is adsorbed. Each fragment is alone in its cell on a clean face, where a film that grows is crowded and rough. Energies are electronic, with no zero-point energy unless they say so. The slab is Co64, with its lowest 32 atoms held, in a cell of 0.85 nm² by 22.5 Å, with a dipole correction. Its k-mesh is 2×2 shifted for structures and 3×3 shifted for energies, which are extrapolated from a Gaussian smearing of 0.2 eV. Each energy had a search for lower electronic states. rev-vdW-DF2's also tested for a magnet, and the other methods have spin only where it found one. Wavenumbers are with the slab held still, so by the reduced mass the stretch of a bond to one of its atoms is too low, by up to about half where that atom is much the lighter. Reactants and products are each at their lowest found, and apart, from runs that aren't among those timed here. Atoms count as bonded within 1.22 times the sum of their covalent radii plus 0.1 Å, and hollows of different stacking aren't told apart.", "search": "The learned potential PET-MAD began 18 scans and 40 guesses with the bonds half made, and refined the lowest, which it also tried at 24 other places. Another learned potential climbed from 32 copies of the lowest tops. DFT tried 3 of the lowest paths, and a lower one may exist. Moves between sites and conformers are taken to be faster than the step. One calculator jumped between all these structures, which is the likely cause of any warning on its trajectory's energy.", "known_errors": ["Against 15 barriers of small molecules on Ru, Rh, Ir and NiAl, derived from measurements (three are those of functionals that match molecular beams, one of them RPBE), the mean absolute error was 0.41 eV (46% of the mean size) in rev-vdW-DF2, 0.50 (55%) in r²SCAN+rVV10, 0.35 (39%) in optB88-vdW and 0.16 (18%) in RPBE. On average rev-vdW-DF2 put the 7 from the gas 0.56 eV (77%) too low, the 5 splittings on the surface 0.29 eV (31%) too low and the 3 recombinations 0.28 eV (22%) too high. In rev-vdW-DF2, 29 differences between them of over 0.2 eV (0.87 on average) were 58% off, and 86% had the right sign. So rev-vdW-DF2 missed our pass mark (0.2 eV and 25%, with differences under 50% off and 85% right in sign). RPBE met it. Trends between faces are barely tested. No measured case had a halogen, a precursor or a large ligand, or was on Mo or a silicide.", "A random 162 steps were searched again on PET-MAD alone, about three times as hard and from another seed. In rev-vdW-DF2 its top was over 0.1 eV lower (about 14% of a typical barrier) in 24, and that much higher in 11. Only 10 of the lower ones were converged saddles that lead to the products, and those were at most 0.5 eV lower.", "As a test of the program alone, VASP made r²SCAN+rVV10 single points on the same structures for 1099 steps of smaller fragments without spin. Its barriers differed from our DFT code's by a mean 0.004 eV (0.6% of their mean size), and by at most 0.03."], "outcome": "The top is a saddle that was converged on DFT's forces, with a negative curvature along its mode. DFT relaxations from its two sides gave the structures before and after it. Those could stop at 0.05 eV/Å, so either may be a shelf and no true minimum.", "top_above_the_reactants_eV": {"rev-vdW-DF2": 0.26, "r²SCAN+rVV10": 0.42, "optB88-vdW": 0.25, "RPBE": 0.25, "range": "0.17 eV, 58% of their mean size (0.17 eV without RPBE)"}, "reaction_energy_eV": {"rev-vdW-DF2": -0.33, "r²SCAN+rVV10": -0.3, "optB88-vdW": -0.4, "RPBE": -0.6, "range": "0.30 eV, 74% of their mean size (0.10 eV without RPBE)", "signs": "agree"}, "rates": {"about": "By transition-state theory, at kT/h over the highest in free energy of the top and the two sides, with no tunnelling, diffusion or count of equivalent paths. Where two fragments meet, a constant is per site, and is to be multiplied by both coverages. The adsorbate's atoms vibrate harmonically on a rigid slab, with imaginary modes and those under 50 cm⁻¹ raised to that, which understates the entropy of what is loosely bound.", "°C": [200, 300, 400], "forward": {"rev-vdW-DF2_zero_point_change_to_the_top_eV": -0.11, "rev-vdW-DF2_prefactor_over_the_top_at_300_°C_per_s": "1.5e+13", "log10_rate_constant_per_s": {"rev-vdW-DF2": [11.5, 11.9, 12.1], "r²SCAN+rVV10": [9.8, 10.4, 10.9], "optB88-vdW": [11.5, 11.9, 12.2], "RPBE": [11.5, 11.9, 12.2], "range": [1.7, 1.5, 1.3], "range_without_RPBE": [1.7, 1.5, 1.3]}}, "backward": {"rev-vdW-DF2_zero_point_change_to_the_top_eV": -0.02, "rev-vdW-DF2_prefactor_over_the_top_at_300_°C_per_s": "9.7e+12", "log10_rate_constant_per_s": {"rev-vdW-DF2": [6.9, 8.0, 8.8], "r²SCAN+rVV10": [5.5, 6.8, 7.8], "optB88-vdW": [6.1, 7.4, 8.3], "RPBE": [4.0, 5.6, 6.8], "range": [2.9, 2.4, 2.0], "range_without_RPBE": [1.4, 1.2, 1.0]}}}, "in_rev-vdW-DF2": {"apart": {"CHCHCHCHC*": "C to 3 Co (×2); C to 1 Co (×2); H to 1 Co", "CCHCHCHC*": "C to 3 Co (×2)", "H*": "H to 3 Co"}, "along_the_path": {"before": {"eV_against_the_top_on_the_structures_mesh": -0.24, "parting_C8–H9_Å": 1.17, "bonded": "C to 3 Co (×2); C to 1 Co (×2); H to 1 Co"}, "top": {"eV_against_the_top_on_the_structures_mesh": 0.0, "parting_C8–H9_Å": 1.6, "bonded": "C to 3 Co (×2); C to 1 Co (×2); H to 1 Co"}, "after": {"eV_against_the_top_on_the_structures_mesh": -0.56, "parting_C8–H9_Å": 2.8, "bonded": "C to 3 Co (×2); H to 3 Co"}}, "at_the_top": {"bonds_to_the_slab_Å": {"C1–Co(s)": [1.84, 1.85, 1.94], "C2–Co(s)": [2.28], "C6–Co(s)": [2.31], "C8–Co(s)": [1.83, 1.87, 1.98], "H9–Co(s)": [1.51]}, "own_bonds_Å": {"C1–C2": 1.41, "C2–H3": 1.09, "C2–C4": 1.41, "C4–H5": 1.09, "C4–C6": 1.41, "C6–H7": 1.09, "C6–C8": 1.42}, "bader_charge_e": -1.01, "bader_charges_e": {"C1": -0.5, "C2": -0.07, "H3": 0.05, "C4": -0.02, "H5": 0.05, "C6": -0.07, "H7": 0.05, "C8": -0.45, "H9": -0.05}, "work_function_eV": {"clean": 5.21, "with_it": 4.46}, "d_band_centre_of_the_bonded_atoms_when_clean_eV": -1.39, "moment_of_the_cell_μB": {"clean": 106.89, "with_it": 103.19}, "largest_move_of_a_slab_atom_Å": 0.14, "wavenumbers_cm-1": "736i 79 183 230 284 356 390 424 480 503 554 616 732 807 832 904 1003 1123 1176 1205 1315 1419 1424 1872 3047 3051 3077", "structure_Å": "C1 0.00 0.00 1.23; C2 0.06 0.96 2.26; H3 -0.85 1.29 2.77; C4 1.31 1.43 2.74; H5 1.30 2.21 3.51; C6 2.55 0.94 2.30; H7 3.45 1.27 2.82; C8 2.65 -0.03 1.27; H9 4.05 -0.76 1.54; Co(s) -1.21 -0.71 0.04; Co(s) 0.04 1.55 0.06; Co(s) 1.32 -0.69 0.13; Co(s) 2.59 1.54 0.07; Co(s) 3.83 -0.70 0.04"}}, "run_times": ["a search for a fragment's poses with the learned potential PET-MAD (73 atoms): 554 s on 16 vCPUs (AMD EPYC).", "a search for a step's saddles with the learned potential PET-MAD (73 atoms): 587 s on 16 vCPUs (AMD EPYC).", "rev-vdW-DF2 search for a saddle and its ends in our DFT code, with the learned potential PET-MAD choosing the steps, 2 runs (73 atoms): 544 to 1,646 s each on 16 vCPUs (AMD EPYC, Intel Xeon).", "rev-vdW-DF2 relaxation of a slab in our DFT code (64 atoms): 82 s on 16 vCPUs (Intel Xeon).", "rev-vdW-DF2 single point on a slab in our DFT code, with a search for lower electronic states, 3 runs (64 to 73 atoms): 138 to 311 s each on 16 vCPUs (Intel Xeon).", "r²SCAN+rVV10 single point on a slab in our DFT code, with a search for lower electronic states, 2 runs (64 to 73 atoms): 241 to 329 s each on 16 vCPUs (AMD EPYC).", "optB88-vdW single point on a slab in our DFT code, with a search for lower electronic states, 2 runs (64 to 73 atoms): 263 to 277 s each on 16 vCPUs (Intel Xeon).", "RPBE single point on a slab in our DFT code, with a search for lower electronic states, 2 runs (64 to 73 atoms): 124 to 245 s each on 16 vCPUs (AMD EPYC, Intel Xeon).", "searches for saddles and their ends with a learned potential, and not DFT (73 atoms): 7 s on one shared H100.", "rev-vdW-DF2 force constants of an adsorbate by finite differences in our DFT code, 2 runs (73 atoms): 647 to 716 s each on 16 vCPUs (Intel Xeon)."]}